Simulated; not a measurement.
{"formula": "BaSr2Ga2Al3", "space_group": "P6_3/mmc", "property": "orbital make-up of the electronic states", "method": {"name": "r²SCAN, with Löwdin's projections of the states", "program": "our DFT code", "known_error": "In our tests on 61 crystals, our DFT code and VASP agreed within 0.05 eV on a centre and 1 point on a share nine times in ten, but another choice of orbitals often changes a share by 10 to 60% of itself, and typically moves a centre by 0.1 eV, or by 0.3 for an early metal's d and 0.7 for a metal's p."}, "notes": ["Our DFT code projects the states on free atoms' orbitals, made orthogonal by Löwdin's method, and our own script averages over energy, so counts and shares are approximate.", "A shell's centre is the mean energy of the middle 80% of its filled states, over all its element's atoms, and its marks are the means around their 10% and 90% points. Its count includes its share of the bonds, so a formally empty shell has one too.", "Energies are from the Fermi level, and states are counted down to −17 eV. A shell may have gaps between its marks, so its centre is a mean and needn't be a level. Weight in a distant band can pull a mark far out, and the centre too.", "Densities of states are of both spins, and are converged to about 5%, except beside narrow peaks and in dips. Those at the Fermi level are averaged over about 0.1 eV, so beside a steep edge they take in its tail.", "The rest of the states lies in shells that aren't named, such as most elements' outer s, or in no orbital, as between the atoms. Most metals' empty p shells aren't projected on, so their neighbours' counts and shares take in part of that weight.", "The empty d shells of Ba and Sr are projected on for the shares, and not for the counts.", "The d shells of Ba and Sr are wide enough to take in part of the neighbours' states, so their weight at the Fermi level can be too high.", "These states are calculated without spin–orbit coupling, which would split Ba 5p."], "values": {"filled_shells": {"Ba 5p": {"electrons_per_atom": 5.9, "centre_eV": -14.44, "lower_mark_eV": -14.6, "upper_mark_eV": -14.4}, "Ga 4s": {"electrons_per_atom": 1.4, "centre_eV": -5.77, "lower_mark_eV": -8.5, "upper_mark_eV": -2.7}, "Ga 4p": {"electrons_per_atom": 2.9, "centre_eV": -1.85, "lower_mark_eV": -4.8, "upper_mark_eV": -0.4}, "Al 3p": {"electrons_per_atom": 2.4, "centre_eV": -2.74, "lower_mark_eV": -6.9, "upper_mark_eV": -0.6}}, "states_at_the_fermi_level_per_eV_per_atom": 0.35, "mean_states_per_eV_per_atom_in_ranges_from_the_fermi_level": {"−1.5 to 0 eV": 0.55, "−0.3 to 0 eV": 0.39, "0 to 0.3 eV": 0.3, "0 to 1.5 eV": 0.43}, "shares_at_the_fermi_level_percent": {"Sr 4d": 31, "Al 3p": 27, "Ga 4p": 26, "Ba 5d": 6, "Ga 4s": 1, "the rest": 8}, "states_at_the_fermi_level_per_eV_per_atom_of_its_element": {"Ba 5d": 0.16, "Sr 4d": 0.43, "Ga 4s": 0.018, "Ga 4p": 0.37, "Al 3p": 0.25}}, "structure": {"cell": {"a": 5.795, "c": 14.4}, "sites": [["Ba", "2a", 0, 0, 0], ["Sr", "4f", "1/3", "2/3", 0.1231], ["Ga", "4f", "1/3", "2/3", 0.6074], ["Al", "6h", 0.8381, 0.6762, 0.25]], "relaxed_in": "r²SCAN", "starting_structure": "a calculated one, made by putting other elements into a structure from the Materials Project or the Crystallography Open Database and relaxing it with the learned potential PET-OMat"}, "ground_state": {"method": "r²SCAN", "program": "our DFT code", "energy_above_hull_meV_per_atom": 0, "magnetic_order": "none"}, "notes_on_the_results": {"notes": ["Within 1.5 eV of the Fermi level the density of states, per eV and atom and averaged over about 0.1 eV, is highest (0.73) at −1.35 eV. It stays above half of that from −2.48 to −0.03 eV, which reaches beyond those 1.5 eV. Within 1.5 eV of the Fermi level it is lowest (0.30) at +0.20 eV."]}, "run_times": {"this_property": ["Our DFT code, r²SCAN single point with density of states, 2 runs (16 atoms, 147 k-points, 845-point k-mesh for the density of states): 22 to 25 s each on 16 vCPUs (AMD EPYC).", "Of these, the runs added for the analysis of the shells (methods run: r²SCAN) used 5.9 vCPU-minutes.", "Of these, the runs added for the analysis of the Fermi level (methods run: r²SCAN) used 6.7 vCPU-minutes.", "A calculation may also rest on runs that weren't added for it."]}}